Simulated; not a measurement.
{"stack_from_the_bottom_up": "Mo(110) | ZrSi2(001)", "subject": "The electrical resistance and the adhesion of a clean, sharp join of two conductors, as at the floor of a via in a chip's wiring.", "series": ["Sharp joins with Mo(110) (what changes is the other conductor, and with it the match of the lattices)", "Sharp joins with ZrSi2(001) (what changes is the other conductor, and with it the match of the lattices)"], "method": {"structure": "Plane-wave PAW r²SCAN in our DFT code, at 0 K, with a smooth cutoff centred on 450 eV and no spin–orbit coupling. The slab has 123 atoms and 83 Å², with vacuum beyond it and a dipole correction. Its crystals share one plane lattice, at which each bulk was relaxed along the normal. Each lead's outer planes keep that bulk's spacing, and the upper ones move as one block. The rest was relaxed with 10 k-points in the plane and 0.2 eV of Gaussian smearing, without spin.", "search": "The learned potentials PET-MAD-XS and PET-MAD proposed forms, in 360 relaxations and short anneals. Those varied each crystal's translation and twin, and the number of each lead's atoms at its face (by whole formula units), which come from or go to its bulk. 2 of 2 independent searches ended within 0.01 J/m² of PET-MAD's lowest. r²SCAN relaxed 5 forms, and the lowest that kept both leads' crystals whole is given. The faces, their terminations and orientation, and the repeat were chosen, and not searched. The interfaces were kept sharp, so mixing and reaction weren't tried.", "resistance": "Landauer transmission at zero bias between two semi-infinite perfect crystals, from plane-wave PAW DFT in our DFT code, in r²SCAN, PBEsol and LAK (the meta-GGA of Lebeda, Aschebrock and Kümmel), all on one structure. The junction's potential comes from a slab of 228 atoms, with about 15 Å or more of each crystal, k-points that span 38 Å or more, a Gaussian smearing of 0.1 eV and no search for lower electronic states. Each crystal's potential comes from a bulk run of its own. The plane waves fade out smoothly around 450 eV in r²SCAN, 300 eV in PBEsol and 570 eV in LAK. The conductance per area, G, is averaged over the electrons' energies at 300 K, with the atoms at rest, and is summed over 74 inequivalent k-points in r²SCAN, on a fixed mesh of 12×12. With G₁ and G₂ the perfect crystals' ballistic conductances, the specific resistance is 1/G − (1/G₁ + 1/G₂)/2, a formula that takes the arriving electrons' directions to be randomised. 1 fΩ m² is 10⁻¹⁵ Ω m².", "adhesion": "The work of adhesion parts two materials. A bare lead is left with a perfect, pure face, for which any atoms come from or go to its bulk. Each half keeps the stack's plane lattice, and was shaken and relaxed by r²SCAN, with no search for reconstructions. The energies are single points with 22 k-points and 0.15 eV of smearing, extrapolated to none, each with a search for lower electronic states, which tries other magnetic orders in r²SCAN only. PBEsol and RPBE use r²SCAN's structures, scaled evenly to their own mean volume of the two leads."}, "checks_and_errors": {"resistance": "This method missed its lab check. On sharp joins of 27 pairs of elemental metals, the main method differed from the resistances measured in cold, mostly sputtered multilayers by a factor of 1.8 on average, with 16 too high, and several off by over threefold. A magnet counted by a quarter of the sum of its two spins' resistances. Without the 4 pairs that mix most in those samples the mean factor was 1.6. Where two pairs' measurements differ by over 75%, it ordered them rightly 83% of the time. Through a layer of h-BN it was many orders of magnitude under the one measurement, whose transferred sheet may not have been in clean contact. We found no usable measurement for a conducting liner, a residue or a compound's join. As a second code, SIESTA with TBtrans repeated 88 of our smaller junctions in PBEsol, on the same structures and by the same formula. Of those, 53 had a liner or residue, and 81 were drawn at random. It gave no result on 2 more. It hadn't finished 2 more. Our DFT code's whole resistance differed from SIESTA's by a median 1.9%, and by at most 17%.", "adhesion": "Works of adhesion missed our lab check, on 12 similar pairs, nearly all with Cu. Clean cells at 0 K differed from the measurements, most of which were made hot, by 99% of their size on average (10 too high).", "our_tests_of_these_stacks": "In 12 stacks, longer leads with refined k-points moved the resistance by under 4%, but by 9% through graphene. In eight, denser k-points moved the work by under 1%. Relaxing 4 Å more of each lead moved the work by up to 3%, and the resistance by up to 4% in six joins and by 5, 9 and 21% through three crystalline films. In 12 joins drawn at random, a search of twice the effort from another seed found a form over 0.01 J/m² lower once, by 0.02 J/m². Another orientation can change both values far more. ", "limits": "A real join is often rough, mixed or contaminated. A small repeat has no widely spaced misfit dislocations, and fixes the crystals' orientation and strain."}, "layers_in_r²SCAN": {"lower Mo": {"crystal": "bcc", "surface_cells": 12, "principal_strains_in_the_plane_percent": [0.7, -1.9], "strain_along_the_normal_percent": 0.5}, "upper ZrSi2": {"crystal": "C49", "surface_cells": 3, "principal_strains_in_the_plane_percent": [1.9, -0.7], "strain_along_the_normal_percent": -0.2, "least_angle_between_its_closest_rows_and_those_of_the_crystal_below_deg": 17}, "atoms_added_to_the_lower_and_the_upper_lead's_perfect_face": [0, 0]}, "resistance": {"by_method": {"r²SCAN": {"specific_resistance_fOhm_m2": 3.19, "conductance_per_fOhm_m2": 0.2021, "perfect_crystal's_ballistic_conductance_per_fOhm_m2": {"lower Mo": 1.17, "upper ZrSi2": 0.377}, "percent_of_channels_reflected": {"lower Mo": 82.7, "upper ZrSi2": 46.4}, "percent_that_must_reflect_for_want_of_a_channel_at_the_same_wavevector_of_this_cell": {"lower Mo": 68.0, "upper ZrSi2": 1.0}, "change_in_the_resistance_on_every_other_k_point_percent": 0.9}, "PBEsol": {"specific_resistance_fOhm_m2": 3.17, "conductance_per_fOhm_m2": 0.2047, "perfect_crystal's_ballistic_conductance_per_fOhm_m2": {"lower Mo": 1.21, "upper ZrSi2": 0.386}, "percent_of_channels_reflected": {"lower Mo": 83.1, "upper ZrSi2": 46.9}, "percent_that_must_reflect_for_want_of_a_channel_at_the_same_wavevector_of_this_cell": {"lower Mo": 68.0, "upper ZrSi2": 1.0}, "change_in_the_resistance_on_every_other_k_point_percent": -0.5}, "LAK": {"specific_resistance_fOhm_m2": 3.21, "conductance_per_fOhm_m2": 0.2006, "perfect_crystal's_ballistic_conductance_per_fOhm_m2": {"lower Mo": 1.12, "upper ZrSi2": 0.377}, "percent_of_channels_reflected": {"lower Mo": 82.1, "upper ZrSi2": 46.7}, "percent_that_must_reflect_for_want_of_a_channel_at_the_same_wavevector_of_this_cell": {"lower Mo": 67.0, "upper ZrSi2": 1.0}, "change_in_the_resistance_on_every_other_k_point_percent": 0.5}}, "range_across_methods_as_percent_of_their_mean": 1.2, "what_it_adds_to_a_via_of_10_by_10_nm_in_r²SCAN_ohm": 31.9, "specific_resistance_if_the_join_scattered_every_electron_at_random_from_r²SCAN's_leads_fOhm_m2": 1.75}, "adhesion": {"lower Mo | upper ZrSi2": {"work_of_adhesion_J_m2": {"r²SCAN": 3.53, "PBEsol": 3.79, "RPBE": 3.02}, "work_functions_of_the_parted_faces_in_r²SCAN_eV": {"lower half": 4.56, "upper half": 4.41}}}, "with_copper_for_comparison": {"Cu(111) | Mo(110)": {"specific_resistance_fOhm_m2": {"r²SCAN": 1.46, "PBEsol": 1.39, "LAK": 1.53}, "work_of_adhesion_J_m2": {"r²SCAN": 3.58, "PBEsol": 3.82, "RPBE": 2.85}}, "Cu(111) | ZrSi2(001)": {"specific_resistance_fOhm_m2": {"r²SCAN": 5.24, "PBEsol": 5.07, "LAK": 5.29}, "work_of_adhesion_J_m2": {"r²SCAN": 2.31, "PBEsol": 2.55, "RPBE": 1.75}}}, "bonds_and_charges_in_r²SCAN": {"lower Mo | upper ZrSi2": {"spacing_of_the_two_first_layers_A": 2.17, "their_ranges_of_heights_A": [0.41, 0.39], "pairs_of_the_two_materials": {"Mo-Si": {"shortest_A": 2.47, "within_3.07_A": {"per_nm2": 21.6, "mean_A": 2.67}}, "Mo-Zr": {"shortest_A": 2.76, "within_3.48_A": {"per_nm2": 12.0, "mean_A": 3.0}}}, "atoms_at_the_interface": {"lower Mo": {"Mo": {"atoms": 12, "mean_bader_charge_e": 0.02}}, "upper ZrSi2": {"Zr": {"atoms": 3, "mean_bader_charge_e": 1.41}, "Si": {"atoms": 6, "mean_bader_charge_e": -0.73}}}}, "the leads' deeper relaxed planes": {"lower Mo": {"Mo": {"atoms": 24, "mean_bader_charge_e": 0.02}}, "upper ZrSi2": {"Zr": {"atoms": 9, "mean_bader_charge_e": 1.46}, "Si": {"atoms": 18, "mean_bader_charge_e": -0.75}}}, "net_bader_charge_e_per_nm2": {"lower Mo": 0.6, "upper ZrSi2": -0.6}}, "notes": ["In r²SCAN, PBEsol and LAK: a crystal's potential in the slab strays from its bulk's by over 0.15 eV somewhere, so the slab may be too short."], "structure": {"about": "The relaxed slab. Its first 24 atoms and its next 27 are perfect crystal, which the lower and the upper lead continue.", "cell_A": [[9.3589, 0.0, 0.0], [2.9055, 8.8935, 0.0], [0.0, 0.0, 36.0]], "atoms_A": [["Mo", 6.239, 0.0, 8.739], ["Mo", 7.746, 2.223, 8.739], ["Mo", 9.252, 4.447, 8.739], ["Mo", 10.758, 6.67, 8.739], ["Mo", 0.0, 0.0, 8.739], ["Mo", 1.506, 2.223, 8.739], ["Mo", 3.013, 4.447, 8.739], ["Mo", 4.519, 6.67, 8.739], ["Mo", 3.12, 0.0, 8.739], ["Mo", 4.626, 2.223, 8.739], ["Mo", 6.132, 4.447, 8.739], ["Mo", 7.638, 6.67, 8.739], ["Mo", 7.799, 0.0, 6.5], ["Mo", 9.305, 2.223, 6.5], ["Mo", 1.453, 4.447, 6.5], ["Mo", 2.959, 6.67, 6.5], ["Mo", 1.56, 0.0, 6.5], ["Mo", 3.066, 2.223, 6.5], ["Mo", 4.572, 4.447, 6.5], ["Mo", 6.079, 6.67, 6.5], ["Mo", 4.679, 0.0, 6.5], ["Mo", 6.186, 2.223, 6.5], ["Mo", 7.692, 4.447, 6.5], ["Mo", 9.198, 6.67, 6.5], ["Zr", 6.592, 8.194, 24.986], ["Zr", 8.743, 5.23, 24.986], ["Zr", 1.535, 2.265, 24.986], ["Si", 2.39, 5.147, 24.986], ["Si", 4.541, 2.183, 24.986], ["Si", 9.598, 8.112, 24.986], ["Si", 3.762, 8.404, 24.986], ["Si", 5.913, 5.44, 24.986], ["Si", 8.064, 2.475, 24.986], ["Zr", 11.362, 7.129, 26.815], ["Zr", 4.154, 4.165, 26.815], ["Zr", 6.305, 1.2, 26.815], ["Si", 3.299, 1.282, 26.815], ["Si", 8.356, 7.211, 26.815], ["Si", 10.507, 4.247, 26.815], ["Si", 4.833, 6.919, 26.815], ["Si", 6.984, 3.954, 26.815], ["Si", 9.135, 0.99, 26.815], ["Zr", 6.592, 8.194, 28.644], ["Zr", 8.743, 5.23, 28.644], ["Zr", 1.535, 2.265, 28.644], ["Si", 2.39, 5.147, 28.644], ["Si", 4.541, 2.183, 28.644], ["Si", 9.598, 8.112, 28.644], ["Si", 3.762, 8.404, 28.644], ["Si", 5.913, 5.44, 28.644], ["Si", 8.064, 2.475, 28.644], ["Mo", 1.618, -0.001, 15.407], ["Mo", 3.084, 2.159, 15.343], ["Mo", 4.504, 4.453, 15.73], ["Mo", 6.056, 6.658, 15.399], ["Mo", 4.777, -0.002, 15.411], ["Mo", 6.219, 2.217, 15.513], ["Mo", 7.579, 4.449, 15.418], ["Mo", 9.194, 6.652, 15.322], ["Mo", 7.853, 0.012, 15.488], ["Mo", 9.3, 2.265, 15.382], ["Mo", 10.757, 4.437, 15.337], ["Mo", 2.931, 6.723, 15.524], ["Mo", 3.13, -0.007, 13.186], ["Mo", 4.628, 2.236, 13.219], ["Mo", 6.114, 4.418, 13.247], ["Mo", 7.635, 6.667, 13.195], ["Mo", 6.255, 0.022, 13.222], ["Mo", 7.75, 2.223, 13.217], ["Mo", 9.233, 4.447, 13.165], ["Mo", 10.774, 6.688, 13.213], ["Mo", 0.003, 0.016, 13.225], ["Mo", 1.504, 2.224, 13.166], ["Mo", 3.014, 4.439, 13.229], ["Mo", 4.509, 6.637, 13.273], ["Mo", 4.678, 0.001, 10.978], ["Mo", 6.184, 2.222, 10.984], ["Mo", 7.687, 4.447, 10.977], ["Mo", 9.198, 6.681, 10.973], ["Mo", 7.803, 0.002, 10.979], ["Mo", 9.308, 2.222, 10.968], ["Mo", 1.456, 4.455, 10.971], ["Mo", 2.96, 6.67, 10.989], ["Mo", 4.467, 8.88, 10.979], ["Mo", 3.065, 2.224, 10.972], ["Mo", 4.568, 4.451, 10.988], ["Mo", 6.074, 6.662, 10.976], ["Zr", 6.468, 8.265, 17.811], ["Zr", 8.886, 5.19, 17.782], ["Zr", 1.547, 2.269, 17.763], ["Si", 2.463, 5.062, 17.503], ["Si", 4.475, 2.188, 17.421], ["Si", 9.305, 8.009, 17.446], ["Si", 3.619, 8.373, 17.65], ["Si", 5.996, 5.417, 17.646], ["Si", 7.958, 2.496, 17.509], ["Zr", 11.315, 7.104, 19.442], ["Zr", 4.197, 4.165, 19.476], ["Zr", 6.287, 1.204, 19.388], ["Si", 3.386, 1.386, 19.484], ["Si", 8.348, 7.225, 19.481], ["Si", 10.655, 4.289, 19.501], ["Si", 4.791, 6.905, 19.482], ["Si", 7.019, 3.961, 19.459], ["Si", 9.106, 0.97, 19.459], ["Zr", 6.6, 8.214, 21.327], ["Zr", 8.776, 5.242, 21.329], ["Zr", 1.557, 2.276, 21.332], ["Si", 2.449, 5.176, 21.323], ["Si", 4.596, 2.21, 21.31], ["Si", 9.593, 8.131, 21.285], ["Si", 3.74, 8.403, 21.291], ["Si", 5.933, 5.447, 21.316], ["Si", 8.065, 2.471, 21.298], ["Zr", 11.351, 7.132, 23.129], ["Zr", 4.16, 4.162, 23.144], ["Zr", 6.304, 1.195, 23.133], ["Si", 3.325, 1.3, 23.146], ["Si", 8.366, 7.223, 23.146], ["Si", 10.53, 4.257, 23.148], ["Si", 4.834, 6.923, 23.151], ["Si", 6.993, 3.957, 23.142], ["Si", 9.136, 0.99, 23.144]]}, "run_times": ["r²SCAN relaxation of a bulk crystal, in our DFT code (1 atoms): 4 s on 8 vCPUs (AMD EPYC).", "r²SCAN relaxation of a bulk crystal, in our DFT code (6 atoms): 22 s on 16 vCPUs (AMD EPYC).", "r²SCAN relaxation of the bulk crystals on their common plane lattice, in our DFT code (6 atoms): 38 s on 16 vCPUs (AMD EPYC).", "search for the stack's forms with the learned potentials PET-MAD-XS and PET-MAD, 2 runs (123 atoms): 355 to 405 s each on 16 vCPUs (AMD EPYC).", "r²SCAN relaxation of the stack, in our DFT code, 5 runs (122 to 126 atoms): 400 to 3,612 s each on 16 vCPUs (AMD EPYC, Intel Xeon).", "r²SCAN single point of a strained bulk crystal, in our DFT code, 2 runs (1 to 6 atoms): 48 to 83 s each on 16 vCPUs (AMD EPYC, Intel Xeon).", "r²SCAN single point, in our DFT code (123 atoms): 57 s on one H100.", "r²SCAN relaxation of one of the parted halves, in our DFT code, 2 runs (60 to 63 atoms): 78 to 122 s each on 16 vCPUs (AMD EPYC, Intel Xeon).", "r²SCAN single point, in our DFT code, 2 runs (60 to 63 atoms): 286 to 681 s each on 16 vCPUs (AMD EPYC).", "PBEsol relaxation of a bulk crystal, in our DFT code (1 atoms): 6 s on 8 vCPUs (AMD EPYC).", "PBEsol relaxation of a bulk crystal, in our DFT code (6 atoms): 83 s on 16 vCPUs (Intel Xeon).", "PBEsol single point, in our DFT code, 2 runs (60 to 63 atoms): 188 to 439 s each on 16 vCPUs (AMD EPYC, Intel Xeon).", "RPBE relaxation of a bulk crystal, in our DFT code (1 atoms): 6 s on 8 vCPUs (AMD EPYC).", "RPBE relaxation of a bulk crystal, in our DFT code (6 atoms): 79 s on 16 vCPUs (Intel Xeon).", "RPBE single point, in our DFT code, 2 runs (60 to 63 atoms): 190 to 614 s each on 16 vCPUs (AMD EPYC, Intel Xeon).", "PBEsol single point, in our DFT code (123 atoms): 43 s on one H100.", "RPBE single point, in our DFT code (123 atoms): 31 s on one H100.", "r²SCAN transmission in our DFT code (228 atoms): 109 s on one H100.", "PBEsol transmission in our DFT code (228 atoms): 95 s on one H100.", "LAK transmission in our DFT code (228 atoms): 159 s on one H100."]}